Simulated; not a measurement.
{"material": "amorphous SiO₂/largely crystalline HfO₂ with an oxide layer of 50% In and 50% U", "family": "dipole layers between amorphous silica and largely crystalline hafnia", "design": {"dopant": "U", "codopant": "In", "share": 50}, "added_cations_1e14_per_cm2": {"In": 3.63, "U": 3.63}, "method": "Learned potentials made this structure. NEP89 quenched the two films, and PET-MAD relaxed them, and then, with every mass set to 25 u, melted the middle of the stack at 5000 K, held it at 3200 K for 4.5 ps, cooled it to 1400 K in 9 ps and then to 100 K, and relaxed it. r²SCAN at 500 eV (PAW, Γ point, dipole correction) then relaxed it for up to 12 steps, towards 0.12 eV/Å. Atoms tagged 0 stayed where the potentials put them, and those tagged 2 moved as one body. The undoped stacks' and crystalline oxides' values were calculated beforehand in the DFT code, with the same PAW files. A threshold shift is the vacuum step of a blank, which is the same stack with a layer of HfO₂, less this stack's.", "check_against_measurements": "This method missed its check: for six elements, differences between mean shifts were 0.32 V off, where 0.25 was allowed and predicting no change gives 0.44. That supports a large change's direction, and not its size. The other quantities are unchecked. No measured shift was compared for In. No measured shift was compared for U.", "limits": "There is no silicon channel, gate metal or fixed charge, and the layer was put at the interface by hand. The potentials have no explicit long-range electrostatics. PET-MAD's energies favour large dipoles more than r²SCAN's do, so it probably exaggerates differences between layers. The slab's free faces can set its gap. The melt's height is fixed by an assumed volume for each oxide, which the added thickness mostly repeats.", "note": "This is one small glass. Its step scatters from glass to glass by 0.6 to 1.2 V, depending on the layer, so only the mean of many is a prediction. A state's shares are as the DFT code divides it among the atoms, and another division would give other shares.", "zero_of_the_shifts": "The blank only adds HfO₂ to HfO₂, which should shift nothing, yet its vacuum step lies 0.26 ± 0.05 V from that of the stack with no layer, for an unknown cause. So the zero of these shifts is unsure by about that much, and those from the blank were mostly more negative than the measured ones. This layer's mean shift is negative from the blank and positive from the stack with no layer, so the calculation doesn't show which way it moves a threshold.", "threshold_shift_of_all_cells_V": {"mean": -0.14, "standard_error": 0.062, "cells": 125, "mean_from_the_stack_with_no_layer": 0.115}, "r2SCAN": {"vacuum_step_hafnia_less_silica_eV": -1.546, "slab_gap_eV": 1.546, "highest_filled_state_shares": {"Si": 0.0, "O": 0.9, "Hf": 0.05, "In": 0.0, "U": 0.05}, "lowest_empty_state_shares": {"Si": 0.0, "O": 0.14, "Hf": 0.0, "In": 0.0, "U": 0.85}, "threshold_shift_V": 0.066, "largest_force_left_eV_per_angstrom": 0.075, "dopants": {"In": {"effective_coordination_number": 4.74, "oxygen_bond_angstrom": 2.134, "share_of_its_oxygens_on_Si": 0.27, "share_of_its_oxygens_on_Hf": 0.6}, "U": {"effective_coordination_number": 4.58, "oxygen_bond_angstrom": 2.016, "share_of_its_oxygens_on_Si": 0.35, "share_of_its_oxygens_on_Hf": 0.45}}, "Si_O_Si_bridges": 41, "oxygens_on_one_Si": 14, "O_O_bonds": 0}, "structure_from_the_learned_potentials": {"cell_angstrom": [10.5, 10.5, 30.0], "elements": "Si O Si O O O O O O Si O O Si O O O Si O O O Si O O O Si O O O O O Si O Si Si Si Si Si Si O O O O O Si Si O O O Si O O Si O Si Si O O Si O Si O O O O Si O O O O O Si O O Hf O O O O O O O O Hf Hf O Hf O O Hf O O O O O O O O O Hf Hf Hf Hf Hf Hf Hf O Hf O O O O O Hf Hf Hf Hf O O O Hf O O O Hf O O O Hf O O O O O Hf Hf O O O O Hf O Hf O O O O O O O In O O O U O O In O O U O O U O O In O In U O", "tags": "00101001100001000111111100000101000011100011011011010110011001000110111021122122111211212121211222121211122111121121221122221122221212211212122111111111111111111111111111", "positions_angstrom": [[4.132, 8.754, 6.03], [2.688, 8.373, 5.328], [1.678, 8.805, 13.132], [7.721, 10.191, 6.391], [0.767, 8.025, 12.004], [3.812, 10.216, 6.638], [1.936, 1.716, 6.149], [4.466, 2.286, 10.353], [3.038, 9.162, 12.322], [5.612, 3.394, 6.742], [0.353, 2.418, 8.238], [10.269, 0.332, 6.744], [8.254, 7.881, 8.566], [9.473, 2.583, 10.429], [8.756, 3.938, 8.001], [3.432, 5.638, 8.448], [9.342, 2.672, 8.832], [2.279, 1.3, 11.203], [1.271, 5.458, 12.388], [6.998, 2.681, 10.462], [2.75, 4.98, 13.006], [5.389, 4.672, 10.755], [8.329, 5.925, 16.476], [1.259, 6.356, 9.941], [0.407, 1.832, 6.7], [3.043, 1.366, 8.418], [9.001, 9.326, 8.548], [4.945, 4.82, 6.319], [0.233, 7.231, 5.65], [2.071, 7.791, 14.345], [9.237, 6.753, 6.088], [3.479, 7.717, 10.081], [8.638, 3.799, 6.374], [2.546, 6.866, 9.073], [3.883, 5.871, 6.893], [1.753, 7.31, 6.176], [0.59, 6.562, 11.392], [8.196, 2.215, 11.422], [4.021, 10.199, 10.093], [9.83, 2.774, 5.873], [2.514, 5.866, 5.998], [5.71, 3.415, 8.346], [2.728, 1.636, 14.069], [2.24, 2.116, 12.619], [7.04, 8.724, 6.172], [7.838, 3.535, 18.362], [8.241, 8.343, 12.469], [8.46, 1.379, 8.354], [5.625, 3.295, 9.952], [8.448, 3.333, 12.586], [4.424, 7.41, 6.918], [8.104, 7.01, 11.529], [5.634, 8.903, 5.368], [5.52, 5.25, 12.266], [1.42, 8.502, 19.564], [9.16, 6.843, 7.711], [8.917, 5.226, 5.66], [3.394, 1.166, 9.997], [7.806, 7.398, 10.003], [3.354, 1.25, 6.85], [6.888, 8.104, 7.694], [9.508, 6.17, 11.413], [7.098, 3.296, 6.077], [4.581, 2.198, 6.338], [8.854, 0.055, 7.504], [0.456, 7.221, 19.829], [7.944, 0.755, 12.004], [1.863, 7.658, 7.795], [6.869, 6.21, 12.184], [4.02, 5.91, 12.586], [4.027, 8.91, 11.066], [8.114, 7.74, 5.425], [9.14, 1.556, 24.618], [7.234, 5.274, 14.872], [5.072, 4.244, 19.292], [6.331, 1.554, 24.668], [9.141, 5.059, 24.615], [0.579, 9.856, 19.871], [1.401, 3.305, 22.856], [3.896, 8.555, 24.619], [5.269, 7.176, 18.602], [10.432, 4.895, 20.74], [4.31, 0.058, 20.602], [10.435, 10.303, 24.244], [5.875, 5.106, 16.457], [3.892, 3.204, 20.527], [3.891, 1.561, 24.613], [0.638, 5.661, 17.358], [7.768, 1.556, 23.145], [8.023, 1.628, 21.04], [3.932, 6.804, 22.659], [10.334, 1.71, 20.151], [9.147, 8.557, 24.618], [0.302, 3.529, 15.646], [1.899, 1.115, 16.801], [3.888, 5.059, 24.619], [6.33, 5.054, 24.669], [3.926, 3.312, 22.659], [9.004, 3.35, 20.244], [5.185, 6.806, 24.244], [7.72, 0.131, 16.864], [2.52, 5.057, 23.143], [1.315, 4.996, 19.267], [9.189, 6.566, 20.623], [6.984, 8.421, 19.303], [6.651, 3.306, 22.855], [10.438, 6.806, 24.24], [10.302, 3.691, 18.634], [4.136, 2.754, 16.738], [5.337, 8.747, 20.511], [0.172, 8.391, 16.154], [9.177, 3.304, 22.661], [3.986, 6.848, 20.282], [9.323, 4.332, 16.986], [7.768, 5.056, 23.144], [5.881, 3.494, 17.677], [9.18, 10.304, 22.66], [1.081, 5.056, 24.666], [6.196, 7.272, 14.774], [9.211, 0.075, 20.538], [1.081, 1.555, 24.672], [6.337, 8.557, 24.67], [6.654, 10.305, 22.852], [5.18, 3.306, 24.242], [5.276, 1.704, 20.45], [9.178, 5.645, 14.014], [6.656, 6.807, 22.858], [5.188, 10.304, 24.243], [1.404, 10.306, 22.856], [3.931, 10.302, 22.661], [2.663, 8.437, 20.734], [9.181, 6.807, 22.658], [8.268, 3.593, 15.328], [2.523, 8.557, 23.144], [2.517, 1.556, 23.145], [2.737, 1.457, 21.061], [2.954, 5.1, 21.02], [1.407, 6.808, 22.85], [8.051, 10.175, 18.944], [10.431, 3.304, 24.245], [8.032, 6.822, 19.087], [7.772, 8.556, 23.146], [1.087, 8.554, 24.667], [8.265, 8.568, 21.011], [2.973, 3.542, 12.297], [5.536, 8.747, 11.634], [5.89, 4.4, 13.57], [6.918, 8.736, 17.254], [2.774, 6.395, 18.888], [2.406, 2.993, 15.656], [7.926, 4.983, 21.056], [7.75, 10.056, 14.913], [4.406, 9.15, 16.348], [10.043, 3.976, 13.709], [2.389, 3.266, 19.14], [0.862, 10.057, 13.715], [0.489, 0.028, 15.638], [0.609, 2.501, 12.926], [1.941, 8.639, 18.052], [1.683, 7.269, 16.371], [3.44, 6.468, 16.348], [5.471, 0.245, 13.618], [6.825, 9.668, 13.13], [2.311, 4.786, 14.542], [6.214, 1.379, 17.212], [4.114, 0.643, 16.913], [9.51, 0.844, 16.732], [1.53, 1.29, 19.013], [5.406, 7.386, 16.561], [3.444, 0.249, 18.849]]}, "structure_after_r2SCAN": {"cell_angstrom": [10.5, 10.5, 30.0], "elements": "Si O Si O O O O O O Si O O Si O O O Si O O O Si O O O Si O O O O O Si O Si Si Si Si Si Si O O O O O Si Si O O O Si O O Si O Si Si O O Si O Si O O O O Si O O O O O Si O O Hf O O O O O O O O Hf Hf O Hf O O Hf O O O O O O O O O Hf Hf Hf Hf Hf Hf Hf O Hf O O O O O Hf Hf Hf Hf O O O Hf O O O Hf O O O Hf O O O O O Hf Hf O O O O Hf O Hf O O O O O O O In O O O U O O In O O U O O U O O In O In U O", "tags": "00101001100001000111111100000101000011100011011011010110011001000110111021122122111211212121211222121211122111121121221122221122221212211212122111111111111111111111111111", "positions_angstrom": [[4.132, 8.754, 6.03], [2.688, 8.373, 5.328], [1.721, 8.8, 13.051], [7.721, 10.191, 6.391], [0.804, 8.021, 11.94], [3.812, 10.216, 6.638], [1.936, 1.716, 6.149], [4.524, 2.254, 10.36], [3.078, 9.191, 12.269], [5.612, 3.394, 6.742], [0.353, 2.418, 8.238], [10.269, 0.332, 6.744], [8.254, 7.881, 8.566], [9.507, 2.607, 10.423], [8.756, 3.938, 8.001], [3.432, 5.638, 8.448], [9.342, 2.672, 8.832], [2.317, 1.267, 11.141], [1.297, 5.464, 12.378], [7.032, 2.713, 10.482], [2.792, 4.972, 12.946], [5.417, 4.688, 10.716], [8.394, 5.872, 16.328], [1.275, 6.317, 9.923], [0.407, 1.832, 6.7], [3.043, 1.366, 8.418], [9.001, 9.326, 8.548], [4.945, 4.82, 6.319], [0.233, 7.231, 5.65], [2.134, 7.765, 14.249], [9.237, 6.753, 6.088], [3.484, 7.71, 10.08], [8.638, 3.799, 6.374], [2.546, 6.866, 9.073], [3.883, 5.871, 6.893], [1.753, 7.31, 6.176], [0.609, 6.548, 11.362], [8.245, 2.264, 11.42], [4.107, 10.184, 10.049], [9.83, 2.774, 5.873], [2.514, 5.866, 5.998], [5.71, 3.415, 8.346], [2.836, 1.625, 13.96], [2.298, 2.102, 12.535], [7.04, 8.724, 6.172], [7.974, 3.484, 18.212], [8.314, 8.327, 12.417], [8.46, 1.379, 8.354], [5.652, 3.291, 9.942], [8.531, 3.384, 12.58], [4.424, 7.41, 6.918], [8.138, 6.991, 11.504], [5.634, 8.903, 5.368], [5.554, 5.22, 12.236], [1.56, 8.478, 19.414], [9.16, 6.843, 7.711], [8.917, 5.226, 5.66], [3.452, 1.143, 9.965], [7.782, 7.372, 9.992], [3.354, 1.25, 6.85], [6.888, 8.104, 7.694], [9.536, 6.158, 11.364], [7.098, 3.296, 6.077], [4.581, 2.198, 6.338], [8.854, 0.055, 7.504], [0.626, 7.176, 19.658], [8.018, 0.796, 12.005], [1.863, 7.658, 7.795], [6.957, 6.136, 12.224], [4.068, 5.903, 12.557], [4.071, 8.902, 11.028], [8.114, 7.74, 5.425], [9.288, 1.528, 24.464], [7.349, 5.206, 14.685], [5.219, 4.174, 19.131], [6.479, 1.526, 24.515], [9.288, 5.03, 24.462], [0.699, 9.815, 19.714], [1.549, 3.277, 22.703], [4.044, 8.526, 24.466], [5.479, 7.034, 18.501], [10.615, 4.867, 20.622], [4.457, 0.005, 20.455], [10.583, 10.275, 24.091], [6.002, 5.026, 16.297], [4.05, 3.156, 20.382], [4.039, 1.533, 24.46], [0.768, 5.622, 17.183], [7.916, 1.528, 22.992], [8.175, 1.598, 20.879], [4.08, 6.776, 22.506], [10.491, 1.672, 20.024], [9.294, 8.529, 24.465], [0.411, 3.418, 15.54], [2.037, 1.054, 16.675], [4.036, 5.03, 24.466], [6.478, 5.026, 24.516], [4.074, 3.284, 22.506], [9.171, 3.312, 20.128], [5.333, 6.777, 24.091], [7.844, 0.07, 16.78], [2.667, 5.028, 22.99], [1.473, 4.965, 19.136], [9.369, 6.532, 20.484], [7.148, 8.345, 19.177], [6.799, 3.277, 22.702], [10.586, 6.777, 24.087], [10.453, 3.673, 18.51], [4.288, 2.664, 16.613], [5.471, 8.685, 20.353], [0.295, 8.318, 16.06], [9.325, 3.276, 22.508], [4.116, 6.818, 20.133], [9.421, 4.319, 16.893], [7.916, 5.028, 22.991], [6.018, 3.419, 17.533], [9.328, 10.276, 22.507], [1.229, 5.028, 24.513], [6.327, 7.192, 14.689], [9.355, 0.039, 20.405], [1.228, 1.526, 24.519], [6.485, 8.529, 24.517], [6.802, 10.276, 22.699], [5.328, 3.278, 24.089], [5.422, 1.647, 20.307], [9.348, 5.623, 13.938], [6.804, 6.778, 22.705], [5.336, 10.276, 24.09], [1.552, 10.278, 22.703], [4.078, 10.274, 22.508], [2.801, 8.419, 20.567], [9.328, 6.779, 22.505], [8.417, 3.552, 15.196], [2.671, 8.528, 22.992], [2.665, 1.528, 22.992], [2.884, 1.423, 20.898], [3.095, 5.073, 20.845], [1.555, 6.779, 22.697], [8.183, 10.106, 18.812], [10.579, 3.276, 24.092], [8.249, 6.79, 18.918], [7.92, 8.528, 22.993], [1.235, 8.526, 24.514], [8.413, 8.524, 20.866], [2.972, 3.552, 12.194], [5.564, 8.703, 11.637], [5.896, 4.313, 13.508], [6.996, 8.682, 17.135], [2.92, 6.386, 18.709], [2.548, 2.942, 15.579], [8.097, 4.959, 20.896], [7.816, 9.985, 14.83], [4.477, 9.008, 16.219], [10.183, 3.944, 13.667], [2.543, 3.235, 18.983], [0.906, 10.044, 13.643], [0.596, -0.016, 15.57], [0.658, 2.437, 12.844], [2.078, 8.629, 17.893], [1.83, 7.235, 16.274], [3.588, 6.403, 16.2], [5.564, 0.249, 13.569], [6.911, 9.689, 13.039], [2.358, 4.742, 14.48], [6.338, 1.293, 17.091], [4.244, 0.535, 16.76], [9.623, 0.813, 16.637], [1.686, 1.264, 18.885], [5.546, 7.264, 16.468], [3.589, 0.192, 18.703]]}, "run_times": ["melt and quench of 2 cells with the learned potential PET-MAD, 64 runs (170 atoms): 2,720 to 5,560 s each on 4 vCPUs (AMD EPYC, Intel Xeon).", "r²SCAN relaxation, 128 runs (170 atoms): 458 to 3,159 s each on 16 vCPUs (AMD EPYC, Intel Xeon).", "HSE06 single point, 4 runs (170 atoms): 828 to 1,350 s each on 16 vCPUs (AMD EPYC, Intel Xeon)."]}